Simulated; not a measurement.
{"formula": "Mg2NbGa4", "space_group": "I4/mmm", "property": "optical response and colour of a metal", "method": {"name": "r²SCAN", "program": "dft", "known_error": "In our tests on 21 metals, its reflectance near 633 nm missed the measured one by 4 percentage points in the median, but by 19 to 28 in copper, TiN and AuAl₂, and in an earlier test by 38 in VN."}, "notes": ["The spectrum is that of independent particles, without local fields or spin–orbit coupling. The free electrons' damping isn't calculated, but taken as 0.1 eV. The transitions between bands are smeared by 0.1 eV, and their lifetimes, which would smooth peaks and dips, are left out.", "A reflectance is a flat surface's at normal incidence, and the colour is that of its mirror reflection in daylight. They and ε are means over polarisations. The film is free-standing and has that mean ε, and the sunlight is AM1.5G. The sphere is far smaller than the wavelength, and a value for a range is a mean over photon energy. The dip is the lowest clear local minimum from 390 to 750 nm, and its place is only rough.", "The lowest plasmon is taken as the first energy at which ε₁ rises through zero with an ε₂ under 2, or under 5 if that zero is sharp. The strongest peak of energy loss can lie far higher. Over 8 eV ε₁ often grazes zero, so the plasmon can be many eV wide, and another zero could have counted. Its energy hasn't been tested against measurement."], "values": {"unscreened_plasma_energy_of_free_electrons_eV": 5.3, "least_unscreened_plasma_energy_over_polarisations_eV": 4.73, "polarisation_of_plasmon_and_onset": "across c", "lowest_plasmon_eV": 14.54, "interband_onset_eV": null, "reflectance_percent": {"450 nm": 54, "550 nm": 46, "633 nm": 45, "650 nm": 45}, "permittivity_at_633_nm": {"ε1": 3.9, "ε2": 15}, "dip_in_reflectance": {"wavelength_nm": 620, "reflectance_percent": 45}, "interband_ε2": {"0.5 eV": 44, "0.75 eV": 38, "1 eV": 26, "1.25 eV": 18, "1.5 eV": 14, "2 eV": 14, "3 eV": 22, "5 eV": 7.6}, "colour_CIELAB": {"L*": 74, "a*": 3, "b*": -7, "C*": 8}, "sunlight_absorbed_by_an_opaque_piece_percent": 42, "daylight_through_a_10_nm_film_percent": 27, "width_of_hyperbolic_range_eV": 0.0, "absorption_of_a_small_sphere_in_water_um2_per_um3": {"400 to 700 nm": 11, "700 to 1350 nm": 7.6}, "mean_interband_ε2_from_800_to_2500_nm": 27}, "structure": {"cell": {"a": 5.734, "c": 7.819}, "sites": [["Mg", "4c", 0, 0.5, 0], ["Nb", "2a", 0, 0, 0], ["Ga", "8f", 0.25, 0.25, 0.25]], "relaxed_in": "r²SCAN", "starting_structure": "a calculated one from the Alexandria database"}, "ground_state": {"method": "r²SCAN", "program": "dft", "energy_above_hull_meV_per_atom": 97, "magnetic_order": "none"}, "notes_on_the_results": {"notes": ["The free electrons' plasma energy is 5.30 eV (5.6 across c and 4.7 along c). The plasmon is given for light polarised across c, where the crystal conducts best. That polarisation's ε₁ first rises through zero at 1.64 eV, but with an ε₂ of 14 that is too damped to count as a plasmon. The lowest zero that is sharp, or has little loss, is the plasmon at 14.54 eV.", "Up to 8 eV, the mean ε₂ of the transitions between bands has a local peak of 26 at 2.8 eV. For light polarised across c, the ε₂ of the transitions between bands is already over 1 at 0.3 eV, the lowest energy that is looked at, so no onset is given. A clear window, in which it stays under 1 just above the plasmon, is looked for only where the plasmon lies under 5 eV.", "At 633 nm, depending on the polarisation, it reflects 48% across c and 39% along c, a contrast of 9 points.", "Between 0.5 and 5 eV, a small sphere of it in water absorbs with its most prominent peak at 1.64 eV, where its cross-section for each volume is 13 μm² per μm³ and ε is −2.4 + 12i for the polarisation that absorbs most. By 5 eV that cross-section has risen further, to 66. The sphere's plasmon needs ε₁ near −3.5 and a small ε₂.", "From 2.79 eV to 2.98 eV, ε₁ is negative for one polarisation and positive for another, and that is the widest of several such stretches. But to count as hyperbolic it has to be larger in size than ε₂ in both, and no such range is 0.05 eV wide. Within that stretch it comes nearest at 2.87 eV, where ε is 4.3 + 26i across c and −4.5 + 25i along c."]}, "run_times": {"this_property": ["r²SCAN single point with independent-particle optics (7 atoms, 8×8×8 k-mesh, 88 bands, k·p interpolation between the k-points): 57 s on 4 vCPUs (Intel Xeon)."]}}